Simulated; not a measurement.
{"reaction": "[Pb(C₂O₄)(H₂O)₃] + C₂O₄²⁻ ⇌ [Pb(C₂O₄)₂(H₂O)]²⁻ + 2 H₂O", "what": "Binding of C₂O₄²⁻, to give Pb(II) with 2 × oxalate, at a net charge of −2", "ligand": {"name": "oxalate", "as_a_neutral_molecule": "C₂H₂O₄", "SMILES_without_its_movable_protons,_and_with_its_donors_numbered": "[O-:1]C(=[O:2])C([O-:3])=[O:4]"}, "about": "An equilibrium in water at 25 °C and infinite dilution, of the sort that decides what wet etches, cleans and polishes dissolve and keep in solution. A complex here has one central atom, and is given in its lowest form found, with whatever number of bound waters that has. Ions and ligands are crossed to fill series, so many of these species would really precipitate, polymerise or react further, or form too slowly to be seen, and none of that is considered.", "series": ["Binding of C₂O₄²⁻, to give M(II) with 2 × oxalate, at a net charge of −2", "Binding of L, with a charge of −2, to give Pb(II) with 2 × L, at a net charge of −2", "Binding of C₂O₄²⁻, to give Pb(II) with n × oxalate, at a net charge of +2 − 2n"], "method": {"solvent": "There are two models of the water, both inside a continuum. The fuller one gives each solute 12 explicit outer waters, beyond any that are bound to its centre. The other has no outer waters. The continuum has no hydrogen bonds, and hydrates small or highly charged ions too weakly, so without outer waters a reaction that neutralises charge is often too favourable by many powers of ten.", "structures": "The learned potential OrbMol-v2, with a cheap continuum and corrections from DFT, searched the number of bound waters, the donors, the protons' places, the shape and the conformation. The lowest forms were then relaxed in B3LYP-D4 by PySCF, in C-PCM water with SMD's radii, with def2-SVP on H to F, def2-TZVP on heavier atoms (less the main groups' f functions), and diffuse functions on N, chalcogens and halogens. They were ranked by their free energy in ωB97M-V, the main method, less 8 kJ/mol for each bound water, which is our estimate of its gain from outer waters. The lowest was given outer waters, as were any close second and any likely form with one or two more bound waters, which may last only among outer ones. The lowest of those was then taken, by that method and the potential's vibrations, or by DFT's own where those were in doubt. It's used in every method. The model with no outer waters uses the form from which that cluster was begun, which needn't be its own lowest. Except under its clusters, a species is described below as it is with no outer waters.", "outer_waters": "The learned potential searched about 250 arrangements of the outer waters on that form, and B3LYP-D4 relaxed the whole of the likeliest cluster in which the solute keeps its protons and ligands. Its vibrations are from one-sided differences of DFT's forces, less the potential's estimate of their anharmonic error. A solute X has the chemical potential of X(H₂O)₁₂, less that of (H₂O)₁₂ at a twelfth of the liquid's concentration. One minimum so stands for the liquid's many arrangements. Bound waters may come off as it relaxes, which leaves more than 12 outer ones, and those further ones are subtracted at water's own chemical potential. The solute's conformation isn't searched again among the waters, so it may keep an inner hydrogen bond that they would really open. A free ligand, or an ion with only water's ligands, usually has the mean of two or three independent searches. Any CCSD(T) value with outer waters is ωB97M-V's, plus what CCSD(T) changes in the reaction without them, in which each proton is for this counted as H₃O⁺ less H₂O. There is none if a species has another form among the waters.", "free_energies": "All methods share the terms for nuclear motion: a rigid rotor with B3LYP-D4's unscaled harmonic vibrations, from differences of its forces, with Grimme's free-rotor entropy for modes under about 100 cm⁻¹. Small imaginary wavenumbers, which waters' nearly free turns often give, count as real. The terms include the spin's multiplicity and the symmetry number, which for a complex and its clusters is that of its donors on the nearest ideal polyhedron, halved if it's chiral and its ligand isn't. A linear complex has the whole molecule's, if that is larger. Other forms, conformers and orbital degeneracy aren't counted. Solutes are at 1 mol/L, and water is the pure liquid.", "energies": "Final energies are single points by PySCF, in the def2-TZVPD basis with density fitting, in SMD's continuum of water at 25 °C, with SMD18's radii for Br and I and at least 2 Å for each metal. Elements past Kr have def2's scalar-relativistic core potentials, and there is no other relativity, no spin–orbit coupling and no counterpoise correction. The second continuum is C-PCM, with 1.2 times the van der Waals radii (1.32 Å for H, and at least 2.4 Å for metals) and no surface tensions. The values in a vacuum are on the same structures. There most ions with two or more negative charges don't bind their last electrons, which only the basis holds in. CCSD(T) is a composite estimate of its basis limit in a vacuum, with ωB97M-V's solvation energy added: Hartree–Fock in quadruple zeta, MP2's correlation extrapolated from triple and quadruple zeta (both by PySCF), and Psi4's DLPNO-CCSD(T) less its local MP2 in triple zeta, with its normal cut-offs, but for a tight one on pairs and looser ones on triples. The bases are jun-cc-pV(n+d)Z for H, B to F and Al to Cl, cc-pwCVnZ for the d block, and aug-cc-pwCVnZ less its highest diffuse shell for the heavier p block, with core potentials from Cu on. The d block's outer cores and the heavier p block's d shells are correlated, and other cores are frozen. On 14 small reactions of ours, the local approximation was 0.014 eV (0.6% of their mean size) from canonical CCSD(T) on average, and at most 0.04 eV (3%), and bound every complex a little too weakly.", "water": "With outer waters, a water molecule's chemical potential is the step from (H₂O)₁₂ to (H₂O)₁₃, by the means of about 16 searches of each. Without them, it's that of one molecule in the continuum, at 55.34 mol/L.", "properties": "Charges, spins and Wiberg's bond orders are of ωB97M-V's orbitals in SMD, in intrinsic atomic orbitals that are built on the free atoms' Hartree–Fock orbitals. The frontier levels are that calculation's too, where the lowest empty one is often a diffuse state, and the dipole is about the centre of mass.", "tests": "Of 464 species that were searched again with twice the starts, 13 came out over 14 kJ/mol lower with outer waters, which is 2.5 powers of ten in a constant, and 13 as much higher. The largest fall was 25 kJ/mol. Of 925 searches of outer waters on ions that had several, 1 ended over 25 kJ/mol above their middle one, or the lower of two. Such a stray is left out, but wouldn't be noticed in a complex with a ligand, which nearly always has only one. In 189 reactions with no outer waters, ωB97M-V/def2-QZVPPD was 2.9 kJ/mol from the main method on average (4.2% of their free energies' mean size). In 189 reactions with no outer waters, ωB97M-V by Psi4 was 0.9 kJ/mol from the main method on average (1.3% of their free energies' mean size).", "runs": "The runs below include those on rival forms, whose warnings needn't apply to the forms that are used."}, "results": [{"model": "with 12 outer waters", "equation": "[Pb(C₂O₄)(H₂O)₃] + C₂O₄²⁻ ⇌ [Pb(C₂O₄)₂(H₂O)]²⁻ + 2 H₂O", "known_error": "Against 553 binding constants that were measured, or follow from measured constants, ωB97M-V's values with 12 outer waters were 2.5 powers of ten off on average (50% of their mean size), with a mean error of +1.8. The other methods' average misses were: PBE0-D3(BJ) 3.3, r²SCAN-D4 2.9, CCSD(T) 2.5 (on 131). Between like-charged cases that differ only in the ion or the ligand, the 2741 changes were off by 67% of their measured mean size, and 92% of the 1754 of a power of ten or more had the right sign. Within one oxidation state, the 2708 changes were off by 67% of their measured mean size, and 92% of the 1736 of a power of ten or more had the right sign. The check of ωB97M-V, whose marks were 2 powers of ten, 50% and 85%, was missed. For the 172 with a ligand that we class, like this one, as binding by two donors, the mean error was +2.3, with a standard deviation of 1.8. For the 9 with this case's charges, the mean error was +1.2, with a standard deviation of 2.5. For the 24 with this ion, the mean error was +0.6, with a standard deviation of 2.6. For the 9 with this ligand, the mean error was +1.9, with a standard deviation of 1.5.", "scatter": "Independent searches of one solute's outer waters scatter by about 6 kJ/mol, which here is a standard deviation of about 1.5 in the value.", "log₁₀ K of binding": {"ωB97M-V": 1.8, "PBE0-D3(BJ)": 1.9, "r²SCAN-D4": 1.2}, "agreement": "The 3 methods agree in sign, and span 0.7, or 39% of ωB97M-V's value. They share the structures and the model of the water, whose errors aren't in that spread."}, {"model": "with no outer waters", "equation": "[Pb(C₂O₄)(H₂O)₂] + C₂O₄²⁻ ⇌ [Pb(C₂O₄)₂]²⁻ + 2 H₂O", "known_error": "Against 553 binding constants that were measured, or follow from measured constants, ωB97M-V's values with no outer waters were 9.3 powers of ten off on average (185% of their mean size), with a mean error of +9.3. The other methods' average misses were: PBE0-D3(BJ) 10.0, r²SCAN-D4 10.1, LC-ωPBE-D3(BJ) 10.4, CCSD(T) 9.1 (on 188). Between like-charged cases that differ only in the ion or the ligand, the 2741 changes were off by 121% of their measured mean size, and 93% of the 1754 of a power of ten or more had the right sign. Within one oxidation state, the 2708 changes were off by 120% of their measured mean size, and 93% of the 1736 of a power of ten or more had the right sign. The check of ωB97M-V, whose marks were 2 powers of ten, 50% and 85%, was missed. For the 172 with a ligand that we class, like this one, as binding by two donors, the mean error was +9.8, with a standard deviation of 4.6. For the 9 with this case's charges, the mean error was +9.2, with a standard deviation of 4.6. For the 24 with this ion, the mean error was +7.2, with a standard deviation of 5.2. For the 9 with this ligand, the mean error was +8.8, with a standard deviation of 1.9.", "log₁₀ K of binding": {"ωB97M-V": 8.4, "PBE0-D3(BJ)": 8.0, "r²SCAN-D4": 8.5, "LC-ωPBE-D3(BJ)": 8.7, "CCSD(T)": 8.8}, "agreement": "The 5 methods agree in sign, and span 0.8, or 10% of ωB97M-V's value. They share the structures and the model of the water, whose errors aren't in that spread.", "in_another_continuum": {"ωB97M-V in C-PCM": 14.4}}], "free_energy's_parts_kJ_per_mol": {"ωB97M-V energy in a vacuum": -389.6, "ωB97M-V SMD solvation": 338.7, "B3LYP-D4 nuclear motion, with spin and symmetry": 2.7, "total with no outer waters": -48.2, "ωB97M-V change to the model with outer waters": 37.7, "total with 12 outer waters": -10.5}, "species": [{"species": "[Pb(C₂O₄)(H₂O)₂]", "spin": "singlet", "coordination_number": 4, "shape": "distorted seesaw", "bonds_to_the_centre": [{"donor": "carboxyl O of C₂O₄", "B3LYP-D4_lengths_Å": [2.362, 2.417], "ωB97M-V_bond_orders": [0.35, 0.31]}, {"donor": "H₂O", "B3LYP-D4_lengths_Å": [2.503, 2.648], "ωB97M-V_bond_orders": [0.26, 0.19]}], "ωB97M-V_charges_e": {"Pb": 1.36, "C₂O₄": -1.6, "H₂O, on average": 0.12}, "most_positive_proton": {"on": "O", "ωB97M-V_charge_e": 0.43, "B3LYP-D4_bond_length_Å": 0.972}, "ωB97M-V_levels_eV": {"highest filled": -9.737, "lowest empty": 0.544}, "ωB97M-V_dipole_D": 24.29, "ωB97M-V_SMD_solvation_energy_kJ_per_mol": -279.8, "CCSD_T1_diagnostic": 0.0175, "B3LYP-D4_zero_point_energy_kJ_per_mol": 189.0, "symmetry_number": 0.5, "searched": {"relaxations by the learned potential": 660, "constitutions ranked by DFT": 86, "forms that DFT began to relax": 17}, "other_forms": [{"form": "[Pb(C₂O₄)(H₂O)₃]", "spin": "singlet", "shape": "square pyramidal", "donors": {"carboxyl O of C₂O₄": 2, "H₂O": 3}, "free_energy_above_it_with_no_outer_waters_kJ_per_mol": {"ωB97M-V": 5.2, "PBE0-D3(BJ)": 5.7, "r²SCAN-D4": 3.1, "LC-ωPBE-D3(BJ)": 7.3}}, {"form": "[Pb(C₂O₄)(H₂O)]", "spin": "singlet", "shape": "trigonal pyramidal", "donors": {"carboxyl O of C₂O₄": 2, "H₂O": 1}, "free_energy_above_it_with_no_outer_waters_kJ_per_mol": {"ωB97M-V": -1.2, "PBE0-D3(BJ)": -2.5, "r²SCAN-D4": 1.8, "LC-ωPBE-D3(BJ)": -4.8}}], "forms_compared_with_outer_waters": {"about": "Each is from its own search, and as DFT left it. Their free energies are by ωB97M-V and the learned potential's vibrations, and are unsure by about 10 kJ/mol. ", "forms": [{"form": "[Pb(C₂O₄)(H₂O)₃]", "spin": "singlet", "shape": "square pyramidal", "donors": {"carboxyl O of C₂O₄": 2, "H₂O": 3}, "free_energy_kJ_per_mol": 0}, {"form": "[Pb(C₂O₄)(H₂O)₄]", "spin": "singlet", "shape": "octahedral", "donors": {"carboxyl O of C₂O₄": 2, "H₂O": 4}, "free_energy_kJ_per_mol": 11}]}, "its_clusters_with_outer_waters": [{"its_form_in_this_cluster": {"form": "[Pb(C₂O₄)(H₂O)₃]", "spin": "singlet", "shape": "square pyramidal", "donors": {"carboxyl O of C₂O₄": 2, "H₂O": 3}}, "hydrogen_bonds_given_to_the_outer_waters": 5, "hydrogen_bonds_taken_from_them": 5, "ωB97M-V_charge_on_them_e": 0.0, "B3LYP-D4_bonds_to_the_centre_Å": {"carboxyl O of C₂O₄": [2.417, 2.508], "H₂O": [2.547, 2.572, 2.719]}, "ωB97M-V_chemical_potential_less_that_with_no_outer_waters_kJ_per_mol": -6.9}]}, {"species": "C₂O₄²⁻", "spin": "singlet", "ωB97M-V_most_negative_donor's_charge_e": -0.78, "ωB97M-V_levels_eV": {"highest filled": -8.676, "lowest empty": 1.176}, "ωB97M-V_dipole_D": 0.0, "ωB97M-V_SMD_solvation_energy_kJ_per_mol": -932.7, "CCSD_T1_diagnostic": 0.0196, "B3LYP-D4_zero_point_energy_kJ_per_mol": 61.3, "symmetry_number": 4, "searched": {"relaxations by the learned potential": 176, "constitutions ranked by DFT": 1, "forms that DFT began to relax": 2}, "its_clusters_with_outer_waters": [{"hydrogen_bonds_given_to_the_outer_waters": 0, "hydrogen_bonds_taken_from_them": 8, "ωB97M-V_charge_on_them_e": -0.58, "ωB97M-V_chemical_potential_less_that_with_no_outer_waters_kJ_per_mol": -24.8}, {"hydrogen_bonds_given_to_the_outer_waters": 0, "hydrogen_bonds_taken_from_them": 8, "ωB97M-V_charge_on_them_e": -0.53, "ωB97M-V_chemical_potential_less_that_with_no_outer_waters_kJ_per_mol": -19.6}, {"hydrogen_bonds_given_to_the_outer_waters": 0, "hydrogen_bonds_taken_from_them": 8, "ωB97M-V_charge_on_them_e": -0.59, "ωB97M-V_chemical_potential_less_that_with_no_outer_waters_kJ_per_mol": -25.5}]}, {"species": "[Pb(C₂O₄)₂]²⁻", "spin": "singlet", "coordination_number": 4, "shape": "distorted pyramidal, with the ion at the apex", "bonds_to_the_centre": [{"donor": "carboxyl O of C₂O₄", "B3LYP-D4_lengths_Å": [2.386, 2.386, 2.474, 2.475], "ωB97M-V_bond_orders": [0.33, 0.33, 0.27, 0.26]}], "ωB97M-V_charges_e": {"Pb": 1.28, "C₂O₄, on average": -1.64}, "ωB97M-V_levels_eV": {"highest filled": -9.481, "lowest empty": 0.854}, "ωB97M-V_dipole_D": 23.41, "ωB97M-V_SMD_solvation_energy_kJ_per_mol": -812.2, "CCSD_T1_diagnostic": 0.0191, "B3LYP-D4_zero_point_energy_kJ_per_mol": 131.7, "symmetry_number": 2, "searched": {"relaxations by the learned potential": 308, "constitutions ranked by DFT": 32, "forms that DFT began to relax": 9}, "B3LYP-D4_harmonic_wavenumbers_cm⁻¹": "22 34 40 66 81 105 129 137 165 182 185 341 343 474 476 495 496 569 570 765 766 860 862 887 888 1328 1328 1434 1441 1630 1634 1637 1642", "B3LYP-D4_atoms_Å": "Pb 0.000 0.000 0.000; O 1.337 -1.371 1.568; C 0.845 -2.473 1.966; O 1.398 -3.279 2.735; C -0.595 -2.833 1.435; O -1.148 -1.986 0.655; O -1.107 -3.902 1.798; O -1.229 -0.591 -2.065; C -0.630 -1.300 -2.934; O -1.115 -1.690 -4.009; C 0.858 -1.705 -2.606; O 1.337 -1.290 -1.497; O 1.476 -2.393 -3.431", "forms_compared_with_outer_waters": {"about": "Each is from its own search, and as DFT left it. Their free energies are by ωB97M-V and the learned potential's vibrations, and are unsure by about 10 kJ/mol. ", "forms": [{"form": "[Pb(C₂O₄)₂(H₂O)]²⁻", "spin": "singlet", "shape": "square pyramidal", "donors": {"carboxyl O of C₂O₄": 4, "H₂O": 1}, "free_energy_kJ_per_mol": 0}, {"form": "[Pb(C₂O₄)₂]²⁻", "spin": "singlet", "shape": "seesaw", "donors": {"carboxyl O of C₂O₄": 4}, "free_energy_kJ_per_mol": 9}]}, "its_clusters_with_outer_waters": [{"its_form_in_this_cluster": {"form": "[Pb(C₂O₄)₂(H₂O)]²⁻", "spin": "singlet", "shape": "square pyramidal", "donors": {"carboxyl O of C₂O₄": 4, "H₂O": 1}}, "hydrogen_bonds_given_to_the_outer_waters": 2, "hydrogen_bonds_taken_from_them": 9, "ωB97M-V_charge_on_them_e": -0.51, "B3LYP-D4_bonds_to_the_centre_Å": {"carboxyl O of C₂O₄": [2.439, 2.524, 2.527, 2.552], "H₂O": [2.647]}, "ωB97M-V_chemical_potential_less_that_with_no_outer_waters_kJ_per_mol": -10.6}], "the_first_cluster's_B3LYP-D4_atoms_Å": "Pb 0.000 0.000 0.000; O 0.486 -1.604 -1.887; C -0.479 -1.893 -2.663; O -0.592 -2.940 -3.325; C -1.612 -0.814 -2.773; O -1.497 0.199 -2.027; O -2.545 -1.020 -3.579; O -2.246 0.717 0.977; C -3.204 -0.114 0.927; O -4.401 0.155 1.132; C -2.822 -1.596 0.578; O -1.598 -1.817 0.308; O -3.721 -2.450 0.589; O 1.296 -1.813 1.430; H 2.232 -1.791 1.114; H 0.941 -2.687 1.146; O -6.720 -1.335 1.104; H -7.373 -0.634 1.243; H -5.852 -0.865 1.094; O 3.859 -1.789 0.406; H 4.145 -0.882 0.221; H 3.592 -2.159 -0.472; O 2.849 -2.887 -1.877; H 3.310 -2.723 -2.713; H 1.987 -2.394 -1.945; O -2.968 3.286 0.410; H -3.877 3.421 0.715; H -2.735 2.370 0.708; O -2.755 2.635 -2.311; H -2.289 1.773 -2.214; H -2.904 2.930 -1.384; O -4.472 0.964 -3.783; H -4.047 1.694 -3.281; H -3.832 0.222 -3.667; O 0.827 -4.903 -1.945; H 1.700 -4.462 -1.916; H 0.301 -4.290 -2.512; O -1.565 -6.189 1.390; H -0.977 -5.424 1.161; H -1.800 -6.057 2.321; O -3.941 0.932 -6.552; H -4.170 1.042 -5.602; H -3.372 0.132 -6.557; O -2.269 -1.363 -6.298; H -2.320 -1.369 -5.315; H -2.688 -2.192 -6.573; O -0.084 -4.067 0.537; H -0.755 -3.365 0.359; H 0.228 -4.367 -0.352; O -3.523 -5.070 -0.336; H -3.541 -4.139 -0.018; H -2.897 -5.518 0.272"}], "run_times": ["a search by a learned potential (OrbMol-v2, with a cheap continuum), with single points by B3LYP-D4 in C-PCM water in PySCF (19 atoms): 238 s on 16 vCPUs (Intel Xeon).", "relaxation of the likeliest forms by B3LYP-D4 in C-PCM water, in PySCF, 3 runs (19 to 25 atoms): 313 to 1,087 s each on 8 vCPUs (AMD EPYC, Intel Xeon).", "a search by a learned potential (OrbMol-v2, with a cheap continuum), with single points and forces by B3LYP-D4 in C-PCM water in PySCF, 3 runs (22 to 28 atoms): 289 to 870 s each on 16 vCPUs (AMD EPYC, Intel Xeon).", "a search by a learned potential (OrbMol-v2, with a cheap continuum), with single points by B3LYP-D4 in C-PCM water in PySCF, 2 runs (3 to 6 atoms): 18 to 52 s each on 8 vCPUs (AMD EPYC).", "relaxation of the likeliest forms by B3LYP-D4 in C-PCM water, in PySCF, 2 runs (3 to 6 atoms): 17 to 27 s each on 4 vCPUs (AMD EPYC).", "vibrations by B3LYP-D4 in C-PCM water, in PySCF, 3 runs (3 to 10 atoms): 5 to 216 s each on 4 vCPUs (AMD EPYC).", "def2-TZVPD single points in PySCF, in four functionals in SMD water, and in ωB97M-V also in C-PCM and a vacuum, 12 runs (3 to 19 atoms): 11 to 741 s each on 4 vCPUs (AMD EPYC, Intel Xeon).", "vibrations by B3LYP-D4 in C-PCM water, in PySCF, 3 runs (13 to 16 atoms): 175 to 253 s each on 16 vCPUs (AMD EPYC, Intel Xeon).", "a search for forms with more bound waters by a learned potential (OrbMol-v2, with a cheap continuum), with single points by B3LYP-D4 in C-PCM water in PySCF, 2 runs (19 to 22 atoms): 105 to 118 s each on 8 vCPUs (AMD EPYC).", "a search of outer waters by a learned potential (OrbMol-v2, with a cheap continuum), 8 runs (42 to 58 atoms): 415 to 1,391 s each on 32 vCPUs (AMD EPYC, Intel Xeon).", "relaxation with outer waters by B3LYP-D4 in C-PCM water, in PySCF, 8 runs (42 to 58 atoms): 591 to 2,362 s each on 16 vCPUs (AMD EPYC, Intel Xeon).", "def2-TZVPD single points in PySCF, in three functionals in SMD water, 4 runs (49 to 58 atoms): 775 to 1,042 s each on 32 vCPUs (AMD EPYC, Intel Xeon).", "def2-TZVPD single points in PySCF, in three functionals in SMD water, 4 runs (42 to 49 atoms): 539 to 945 s each on 16 vCPUs (AMD EPYC).", "vibrations with outer waters by B3LYP-D4 in C-PCM water, in PySCF, 8 runs (42 to 52 atoms): 1,340 to 1,835 s each on 32 vCPUs (AMD EPYC, Intel Xeon).", "relaxation of the likeliest forms by B3LYP-D4 in C-PCM water, in PySCF (25 atoms): 1,209 s on 16 vCPUs (AMD EPYC).", "def2-TZVPD single points in PySCF, in four functionals in SMD water, and in ωB97M-V also in C-PCM and a vacuum (19 atoms): 455 s on 8 vCPUs (AMD EPYC)."]}